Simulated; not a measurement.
{"formula": "Tl3U2NpS6", "space_group": "C2/m", "property": "a calculation that gave no result", "of": {"calculation": "an absorption spectrum", "settings": {"gap": "HSE06", "wavelength": 589, "thickness": 500}}, "method": {"name": "an absorption spectrum, for the crystal as relaxed in r²SCAN+rVV10", "program": "dft"}, "notes": ["The remaining notes are on the crystal's structure and ground state.", "A partly filled 5f shell has several states in r²SCAN, and a calculation can end in one that is up to 0.1 eV per atom above the lowest, with another gap and another ranking of the magnetic orders.", "The ground state's moments on uranium and neptunium are the spins alone, without the orbital moments that spin–orbit coupling brings. The real moments on uranium and neptunium, and their order, may be quite different, or they may vanish.", "The ground state leaves out spin–orbit coupling, which may narrow or close its gap.", "With spin–orbit coupling a gap in r²SCAN+rVV10 is usually too narrow, so it needn't be nearer the real one than the gap without.", "r²SCAN+rVV10 can choose the wrong magnetic order, or give one to a crystal that really has none."], "caution": "The crystal's structure or ground state is in some doubt; see the notes after the results.", "structure": {"cell": {"a": 7.066, "b": 12.224, "c": 7.856, "beta": 107.48}, "sites": [["Tl", "2a", 0, 0, 0], ["Tl", "4g", 0, 0.3342, 0], ["U", "4h", 0, 0.1673, 0.5], ["Np", "2d", 0, 0.5, 0.5], ["S", "4i", 0.2333, 0, 0.7029], ["S", "8j", 0.236, 0.3324, 0.7056]], "relaxed_in": "r²SCAN+rVV10", "starting_structure": "a calculated one from the Alexandria database"}, "ground_state": {"method": "r²SCAN+rVV10", "program": "dft", "energy_above_hull_meV_per_atom": 50, "magnetic_order": "antiferromagnetic"}, "notes_on_the_results": {"notes": ["The electrons settled in another state when the spectrum was calculated.", "The remaining notes are on the crystal's structure and ground state.", "In r²SCAN+rVV10, a gap as narrow as this crystal's is often half the real one, or less."]}, "run_times": {"this_calculation": ["r²SCAN+rVV10 single point with independent-particle optics, with its SCF unconverged, 2 runs (24 atoms, 96 k-points, spin-polarised): 5.2 min (188 empty bands) and 12 min (1 k-point for the optics, 103 empty bands) on 16 vCPUs.", "r²SCAN+rVV10 single point with independent-particle optics (24 atoms, 96 k-points, 1 k-point for the optics, 103 empty bands, spin-polarised): 9.5 min on 32 vCPUs (Intel Xeon).", "Together these used 9.7 vCPU-hours."]}}